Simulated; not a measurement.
{"formula": "Bi2O2Se", "space_group": "I4/mmm", "property": "the band gap in the modified Becke–Johnson potential, a semilocal stand-in for a hybrid", "method": {"name": "the mBJ potential, starting from the crystal as relaxed in r²SCAN", "program": "VASP 6.6.1", "run_in": "mBJ", "in_general": "Tran and Blaha's potential (2009) is made for gaps. It is self-consistent on the ground state's structure and magnetic order, without spin–orbit coupling. In our tests against measured gaps, it erred by 0.2 eV without bias for 29 common s–p semiconductors, where r²SCAN was 0.55 too low. mBJ averaged 0.7 too low for wide-gap insulators, 0.4 for empty d shells and 1.3 for copper(I). Open d shells can be far off. VASP gives the potential and its levels, and our own scripts find the band edges.", "caveats": ["The authors of mBJ fitted its two parameters to the measured band gaps of 23 solids, and this crystal may have been among them."]}, "structure": {"cell": {"a": 3.893, "c": 12.287}, "sites": [["Bi", "4e", 0, 0, 0.3524], ["O", "4d", 0, 0.5, 0.25], ["Se", "2a", 0, 0, 0]], "relaxed_in": "r²SCAN", "starting_structure": "a calculated one from the Materials Project"}, "values": {"band_gap_in_mBJ_in_eV": 1.21, "excess_of_the_least_direct_gap_over_the_band_gap_in_mBJ_in_eV": 0.85}, "notes_on_the_results": {"notes": ["Band gap in mBJ, by VASP, on the structure that r²SCAN gave: 1.21 eV, indirect, from the zone-boundary point k = (0.5, 0, 0.5) to Γ. The least direct gap is 2.06 eV, at Γ. Here k is in the reciprocal axes of the conventional cell.", "The potential's strength c, which follows from the cell's mean of |∇ρ|/ρ, is 1.29. Becke and Johnson's own potential has c = 1.", "Band gap in r²SCAN itself, by our DFT code in the ground state: 0.84 eV, indirect, from the zone-boundary point k = (0.5, 0, 0.5) to Γ."]}, "run_times": {"this_calculation": ["VASP, mBJ ground state and band-edge search (5 atoms, 243 k-points): 66 s on 16 vCPUs (AMD EPYC)."]}}